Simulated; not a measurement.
{"formula": "C4H14N2O6S2Zn", "space_group": "C2/c", "property": "electric field gradients and quadrupole couplings", "method": {"name": "r²SCAN+rVV10", "program": "dft", "known_error": "In our tests on 74 crystals, 83 quadrupole couplings of various elements lay typically 10% from the measured ones, and within 25% four times in five, though small ones can be far off."}, "notes": ["The gradients are for atoms at rest. Vzz is the tensor's principal value of largest size. A coupling is the size of eQVzz/h, for the isotope's tabulated quadrupole moment Q (Stone, IAEA, INDC(NDS)-0833, 2021). A site's number counts its element's sites in the structure's order.", "Our tests had no ²H, and no ¹⁴N in a molecule. Where water or a CH₃, NH₃ or NH₄ group turns, a measured coupling is an average, and can be far smaller.", "The remaining notes are on the crystal's structure and ground state.", "The gap in r²SCAN+rVV10 is typically 20 to 30% too narrow, by our tests."], "values": {"sites": {"N": {"Vzz_1e21_V_per_m2": 2.54, "asymmetry": 0.19, "Vzz_axis": "towards a neighbouring C", "isotope": "14N", "quadrupole_coupling_size_MHz": 1.25, "highest_NQR_line_MHz": 1.0}, "H1": {"Vzz_1e21_V_per_m2": 2.58, "asymmetry": 0.04, "isotope": "2H", "quadrupole_coupling_size_MHz": 0.178, "highest_NQR_line_MHz": 0.136}, "H2": {"Vzz_1e21_V_per_m2": 2.41, "asymmetry": 0.02, "isotope": "2H", "quadrupole_coupling_size_MHz": 0.167, "highest_NQR_line_MHz": 0.126}, "H3": {"Vzz_1e21_V_per_m2": 2.4, "asymmetry": 0.02, "isotope": "2H", "quadrupole_coupling_size_MHz": 0.166, "highest_NQR_line_MHz": 0.125}, "H4": {"Vzz_1e21_V_per_m2": 2.66, "asymmetry": 0.04, "isotope": "2H", "quadrupole_coupling_size_MHz": 0.184, "highest_NQR_line_MHz": 0.14}, "H5": {"Vzz_1e21_V_per_m2": 2.67, "asymmetry": 0.06, "isotope": "2H", "quadrupole_coupling_size_MHz": 0.184, "highest_NQR_line_MHz": 0.141}, "H6": {"Vzz_1e21_V_per_m2": 2.72, "asymmetry": 0.03, "isotope": "2H", "quadrupole_coupling_size_MHz": 0.188, "highest_NQR_line_MHz": 0.143}, "H7": {"Vzz_1e21_V_per_m2": 2.71, "asymmetry": 0.07, "isotope": "2H", "quadrupole_coupling_size_MHz": 0.187, "highest_NQR_line_MHz": 0.144}, "Zn": {"Vzz_1e21_V_per_m2": -2.64, "asymmetry": 0.37, "isotope": "67Zn", "quadrupole_coupling_size_MHz": 7.78, "highest_NQR_line_MHz": 2.28}, "C1": {"Vzz_1e21_V_per_m2": 3.53, "asymmetry": 0.18}, "C2": {"Vzz_1e21_V_per_m2": -0.73, "asymmetry": 0.49}, "O1": {"Vzz_1e21_V_per_m2": 12.6, "asymmetry": 0.36, "isotope": "17O", "quadrupole_coupling_size_MHz": 7.81, "highest_NQR_line_MHz": 2.29}, "O2": {"Vzz_1e21_V_per_m2": 13.2, "asymmetry": 0.31, "isotope": "17O", "quadrupole_coupling_size_MHz": 8.15, "highest_NQR_line_MHz": 2.4}, "O3": {"Vzz_1e21_V_per_m2": 12.2, "asymmetry": 0.2, "isotope": "17O", "quadrupole_coupling_size_MHz": 7.57, "highest_NQR_line_MHz": 2.25}, "S": {"Vzz_1e21_V_per_m2": -21.0, "asymmetry": 0.13, "isotope": "33S", "quadrupole_coupling_size_MHz": 35.2, "highest_NQR_line_MHz": 17.6}}}, "structure": {"cell": {"a": 16.985, "b": 8.548, "c": 8.12, "beta": 106.96}, "sites": [["N", "8f", 0.1028, 0.1383, 0.129], ["H", "8f", 0.0606, 0.2154, 0.0526], ["H", "8f", 0.0908, 0.133, 0.2475], ["H", "8f", 0.0941, 0.0288, 0.0705], ["H", "8f", 0.1635, 0.3139, 0.9168], ["H", "8f", 0.198, 0.2952, 0.2368], ["H", "8f", 0.1939, 0.1173, 0.9069], ["H", "8f", 0.2295, 0.0993, 0.2281], ["Zn", "4e", 0, 0.5219, 0.25], ["C", "8f", 0.1889, 0.1907, 0.1562], ["C", "8f", 0.2058, 0.2233, 0.9864], ["O", "8f", 0.0214, 0.3374, 0.5766], ["O", "8f", 0.0994, 0.415, 0.379], ["O", "8f", 0.093, 0.1434, 0.4609], ["S", "8f", 0.1039, 0.308, 0.5347]], "relaxed_in": "r²SCAN+rVV10", "starting_structure": "a measured one from the Crystallography Open Database"}, "ground_state": {"method": "r²SCAN+rVV10", "program": "dft", "energy_above_hull_meV_per_atom": 144, "magnetic_order": "none"}, "notes_on_the_results": {"notes": ["By Löwdin's projections, N's p orbital along the axis of Vzz holds 1.27 electrons, and the two across it 1.42 each on average. These counts move charge from anions to cations, so they compare only between sites with like neighbours, and to about 0.03 electron. In our tests an imbalance of under 0.2 electron followed the gradient poorly."]}, "run_times": {"this_property": ["r²SCAN+rVV10 single point with electric field gradients (58 atoms, 75 k-points): 22 s on 16 vCPUs (AMD EPYC).", "r²SCAN+rVV10 single point (58 atoms, 75 k-points): 38 s on 16 vCPUs (AMD EPYC).", "Together these used 16 vCPU-minutes."]}}